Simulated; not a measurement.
{"formula": "C8H6N2", "space_group": "P2_12_12_1", "property": "refractive index and optical absorption", "method": {"name": "r²SCAN+rVV10 by independent particles, moved to HSE06's gap, without excitons, local fields, phonons or spin–orbit coupling", "program": "dft", "known_error": "In our tests on three crystals of molecules or rare-gas atoms the refractive index was 6 to 9% too high, partly because their relaxed cells are denser than the measured ones."}, "notes": ["Local fields, which are strong in a molecule or a molecular ion, would lower the index most along its bonds, and can halve the birefringence.", "The onsets rest on HSE06's gap, which is too narrow in such crystals, and leave out excitons, which lower a real edge and so take back much of that error, or reverse it. In our two tests, that gap lay 0.3 and 0.4 eV above the measured edge of absorption.", "The remaining notes are on the crystal's structure and ground state.", "In a crystal of molecules, the gap in r²SCAN+rVV10 was typically 35 to 45% narrower than by G₀W₀ in our tests."], "caution": "The crystal's structure or ground state is in some doubt; see the notes after the results.", "values": {"refractive_index_at_long_wavelengths": 1.89, "electronic_permittivity": 3.59, "refractive_index_at_589_nm": 1.97, "refractive_index_at_589_nm_by_polarisation": {"along a": 1.68, "along b": 2.12, "along c": 2.09}, "birefringence_at_long_wavelengths": 0.375, "birefringence_at_589_nm": 0.433, "abbe_number": 14, "onset_of_direct_absorption_at_1_per_μm_eV": 3.71, "onset_above_band_gap_eV": 0.1, "onset_of_direct_absorption_at_10_per_μm_eV": 3.89, "direct_absorption_at_589_nm_per_μm": 0, "efficiency_of_an_ideal_solar_cell_0.5_μm_thick_by_direct_absorption_percent": 0.5}, "structure": {"cell": {"a": 3.759, "b": 7.019, "c": 22.793}, "sites": [["C", "4a", -0.0092, 0.1474, 0.3562], ["C", "4a", -0.0936, 0.9088, 0.454], ["C", "4a", 0.196, 0.3419, 0.1018], ["C", "4a", 0.1484, 0.4623, 0.1517], ["C", "4a", 0.0885, 0.2086, 0.4111], ["C", "4a", 0.1254, 0.77, 0.7102], ["C", "4a", 0.0763, 0.8884, 0.6607], ["C", "4a", 0.0501, 0.0872, 0.46], ["H", "4a", 0.0148, 0.2383, 0.3178], ["H", "4a", 0.0462, 0.8229, 0.753], ["H", "4a", -0.1294, 0.8173, 0.4917], ["H", "4a", -0.0369, 1.0296, 0.6666], ["H", "4a", 0.1936, 0.3512, 0.4173], ["H", "4a", 0.3667, 0.8649, 1.0031], ["N", "4a", 0.3369, 0.1642, 0.1073], ["N", "4a", 0.2385, 0.4019, 0.2064]], "relaxed_in": "r²SCAN+rVV10", "starting_structure": "a measured one from the Crystallography Open Database"}, "ground_state": {"method": "r²SCAN+rVV10", "program": "dft", "energy_above_hull_meV_per_atom": 231, "magnetic_order": "none"}, "notes_on_the_results": {"notes": ["Every transition is moved up by 0.85 eV, which makes the least direct gap 3.68 eV, as in HSE06. The band gap in HSE06 is 3.61 eV, and without phonons nothing is absorbed between the two.", "The transition across r²SCAN+rVV10's least direct gap, at Γ, is weak: its Kane energy 2|p|²/m is 0.02 eV, as a mean over polarisations (0.05 along a, 0.00 along b and 0.00 along c). That is summed over the 2 transitions within about 0.03 eV of the lowest. The first transition at that point whose mean Kane energy is 1 eV or more lies 0.95 eV higher.", "The polarisations' onsets lie close together: their spread, from where one reaches 1 per μm to where all do, is 0.08 eV.", "Up to 11 eV, the mean ε₂, smoothed by 0.1 eV, has peaks of 1.8 at 4.0 eV, 11 at 4.7 eV, 6.8 at 6.1 eV and 2.4 at 8.9 eV.", "The remaining notes are on the crystal's structure and ground state.", "The crystal's relaxation moved far from the starting structure.", "Its volume ends 10% smaller and its cell's a ends 7% shorter than in the measured structure from which it began. The calculation leaves out thermal and zero-point expansion."]}, "run_times": {"this_property": ["HSE06 single point with band energies (64 atoms, 18 k-points, bands at 7 k-points): 44 s on 32 vCPUs (Intel Xeon).", "r²SCAN+rVV10 single point with independent-particle optics (64 atoms, 30 k-points, 245 bands, k·p interpolation between the k-points): 83 s on 16 vCPUs (Intel Xeon).", "r²SCAN+rVV10 single point with independent-particle optics (64 atoms, 30 k-points, 1 k-point for the optics, 88 empty bands): 40 s on 16 vCPUs (Intel Xeon).", "Together these used 56 vCPU-minutes."]}}